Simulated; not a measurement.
{"material": "amorphous Hf₄₆Al₂₆La₁₅Zr₁₃ oxynitride with 34% N", "nominal_atomic_percent": {"Al": 10.26, "Hf": 18.15, "La": 5.92, "N": 20.58, "O": 39.96, "Zr": 5.13}, "how_its_cells_were_made": "The learned potential PET-MAD-S 1.6 cooled 6 melts of about 100 atoms (starting temperature 4300 to 4500 K) at 94 to 98 K/ps, with its pressure corrected to DFT's, to 45% of their starting temperature, and then to 300 K in a few ps. VASP, in r²SCAN+rVV10 without spin, then relaxed each glass's atoms and volume at 0 K. Springs kept the hot anions from pairing. So fast a quench leaves more disorder than a real glass has, and the composition may really crystallise or unmix.", "cell": "Number 5 of 6. One cell's values scatter about the glass's.", "atoms_in_the_cell": {"Al": 10, "Hf": 18, "La": 6, "N": 20, "O": 40, "Zr": 5}, "structure": {"method": "A learned potential's quench, last relaxed in r²SCAN+rVV10 by our DFT code.", "cubic_cell_side_angstrom": 10.994, "positions_angstrom": {"Al": [[0.98, 2.4, 8.95], [5.02, 2.58, 5.37], [4.25, 5.58, 1.13], [3.27, 3.3, 1.84], [6.68, 0.26, 5.66], [5.91, 2.13, 2.35], [9.95, 9.45, 0.02], [3.82, 5.43, 4.29], [6.23, 6.71, 3.15], [2.39, 4.92, 9.86]], "Hf": [[1.89, 7.99, 10.99], [0.98, 0.64, 0.33], [9.21, 6.83, 3.17], [3.13, 7.98, 3.0], [0.41, 9.89, 3.05], [2.69, 3.11, 6.92], [10.92, 1.9, 5.74], [7.03, 7.8, 0.5], [7.98, 7.08, 7.85], [5.51, 8.44, 5.96], [9.14, 9.44, 5.86], [3.09, 7.3, 7.69], [0.08, 4.97, 7.09], [10.29, 5.83, 0.32], [7.34, 4.66, 0.9], [9.73, 0.25, 8.46], [6.27, 9.96, 2.95], [4.37, 2.6, 10.11]], "La": [[6.62, 10.16, 9.34], [8.33, 3.27, 8.89], [9.16, 1.59, 2.36], [3.09, 0.3, 4.26], [8.09, 4.0, 5.11], [2.64, 10.65, 8.5]], "N": [[2.25, 1.71, 10.1], [1.29, 1.47, 7.3], [0.01, 10.35, 9.78], [10.08, 8.53, 3.98], [1.4, 4.14, 8.47], [2.13, 6.19, 4.03], [1.93, 8.3, 8.89], [3.4, 4.2, 0.22], [9.83, 6.29, 8.21], [2.64, 9.9, 10.82], [5.95, 6.17, 1.38], [0.08, 8.92, 6.51], [4.26, 3.56, 8.31], [4.21, 9.71, 2.68], [8.89, 9.1, 8.08], [4.82, 7.1, 4.26], [6.24, 3.95, 10.24], [7.31, 3.3, 2.37], [8.61, 6.62, 1.17], [1.18, 3.71, 5.65]], "O": [[7.21, 5.06, 7.49], [1.31, 8.43, 1.92], [4.16, 4.64, 2.71], [8.24, 9.37, 10.97], [10.33, 5.87, 4.96], [9.69, 3.45, 6.81], [7.6, 5.86, 3.88], [10.3, 2.06, 9.2], [1.94, 9.08, 4.3], [10.75, 2.03, 1.0], [5.39, 10.31, 4.79], [3.71, 9.01, 6.76], [9.1, 4.32, 10.82], [5.71, 9.39, 0.6], [4.82, 0.59, 9.89], [1.49, 6.49, 6.8], [6.87, 7.21, 9.55], [10.7, 7.87, 10.75], [6.65, 2.05, 5.81], [7.87, 10.6, 4.49], [4.87, 1.97, 3.76], [5.25, 7.0, 7.35], [2.01, 0.25, 2.06], [10.3, 10.39, 1.47], [1.24, 5.92, 10.72], [4.24, 4.18, 5.5], [7.21, 8.19, 2.78], [9.97, 3.01, 4.12], [0.38, 0.52, 4.29], [10.65, 5.56, 2.3], [7.98, 0.93, 9.06], [1.9, 3.12, 2.85], [3.84, 1.56, 6.19], [3.63, 6.11, 9.24], [6.74, 0.61, 2.01], [9.51, 0.48, 6.44], [3.36, 7.09, 1.14], [6.45, 10.12, 6.99], [7.61, 7.9, 5.97], [4.43, 1.99, 1.29]], "Zr": [[5.46, 5.15, 8.64], [0.71, 7.55, 5.11], [4.04, 10.74, 0.83], [10.85, 8.19, 8.39], [0.79, 4.48, 3.75]]}}, "density": {"method": "The volume that VASP's r²SCAN+rVV10 gave after the learned potential's quench.", "known_error": "It was 4% from the measured density (root mean square) in 45 oxide glasses and dense films.", "g_per_cm3": 7.11}, "thermal_conductivity": {"method": "Calculated by the harmonic theory of Allen and Feldman, in r²SCAN+rVV10 without spin, by our plane-wave PAW DFT code. That relaxed the cell's atoms again at its volume, to 0.003 eV/Å, and found its force constants by perturbation theory, at 500 eV and Γ. They were interpolated to 4×4×4 wavevectors, with the long-ranged forces of the Born charges. A mode's diffusivity sums its couplings to the others by the heat flux, and we gave that sum's delta function a Gaussian's standard deviation of 1.2 meV, which is four spacings of the lower half of the modes. The modes have Bose–Einstein statistics, and the structure is frozen at every temperature. Anharmonicity, the long free paths of sound waves, any electrons' heat and a film's interfaces are left out.", "known_error": "It usually reads low, and it failed its check on films. For about 55 bulk oxide glasses at room temperature, it gave a median 0.8 of the measured value, and 0.65 to 1.1 for eight in ten. About a quarter of those were measured as diffusivities, which we multiplied by our own heat capacities. For 19 oxide and nitride films the median was 0.8 too, but that range was 0.5 to 1.6, and it predicted the changes between one laboratory's films no better than assuming none. In–Zn and In–Ga–Zn oxides read 0.45 to 0.75, and no oxide of Hf or Zr could be checked. Other temperatures are nearly unchecked, and the cold values can be much lower still, as Si₃N₄'s was at 100 K.", "at_300_k_w_per_m_k": 0.727, "along_x_y_and_z_at_300_k_w_per_m_k": [0.73, 0.747, 0.705], "by_temperature_w_per_m_k": {"100 K": 0.35, "150 K": 0.485, "200 K": 0.59, "250 K": 0.669, "300 K": 0.727, "400 K": 0.801, "500 K": 0.843, "600 K": 0.869}}, "dielectric_response": {"method": "Perturbation theory in r²SCAN+rVV10 by our DFT code, on a shifted 2×2×2 mesh, with the ions' part from the harmonic modes at Γ. One soft mode can dominate that part in a cell.", "known_error": "These weren't themselves checked against measurements. In 356 oxide cells both constants were a median 2% above those of a method in VASP, whose static constant erred by about 25% against measured oxides. That one was 1.6 to 1.8 times too high for five of nine films with much La or Zr, and only 0.4 to 0.6 of the four highest measured constants, those of Nb₂O₅, SrTa₂O₆, LaLuO₃ and a bismuth borate.", "electronic_dielectric_constant": 4.83, "static_dielectric_constant": 23.0, "mean_born_charges_e": {"Al": 2.78, "Hf": 4.68, "La": 4.24, "N": -3.06, "O": -2.49, "Zr": 4.65}}, "run_times": ["r²SCAN+rVV10 relaxation, perturbation theory with a field and Allen–Feldman sums in our DFT code (99 atoms): 800 s on 16 vCPUs (AMD EPYC)."]}